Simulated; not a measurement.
{"formula": "NH4WCl6", "space_group": "C2/c", "property": "orbital make-up of the electronic states", "method": {"name": "r²SCAN+U+rVV10 (U = 3 eV on W), with Löwdin's projections of the states", "program": "our DFT code", "known_error": "In our tests on eleven compounds of Cr to Ni, VASP's U, which acts on other orbitals than our DFT code's, gave the d states 1 to 9 points more of the valence edge, in one made the lowest empty state another band's, and moved the d states' centre up by up to 0.4 eV and the anion's p down by up to 0.6 in the five where those were compared, while another choice of orbitals often changes a share by 10 to 60% of itself."}, "notes": ["Our DFT code projects the states on free atoms' orbitals, made orthogonal by Löwdin's method, and our own script averages over energy, so counts and shares are approximate.", "A shell's centre is the mean energy of the middle 80% of its filled states, over all its element's atoms, and its marks are the means around their 10% and 90% points. Its count includes its share of the bonds, so a formally empty shell has one too.", "What a shell has below the lowest energy that is counted, as in the 2s bands of N, O and F, is left out, so its count can be short.", "Energies are from the valence-band top, and states are counted down to −12 eV. A shell may have gaps between its marks, so its centre is a mean and needn't be a level. Weight in a distant band can pull a mark far out, and the centre too.", "The U lowers the filled states of the shell that it acts on and raises the empty ones, so these figures depend on its size.", "The shares of the highest filled and the lowest empty state are means over any states that are degenerate with them. Those within 0.3 eV can differ, since a flatter band nearby can outweigh that state.", "The rest of the states lies in shells that aren't named, such as most elements' outer s, or in no orbital, as between the atoms. Most metals' empty p shells aren't projected on, so their neighbours' counts and shares take in part of that weight.", "These states are calculated without spin–orbit coupling, which would split W 5d.", "The remaining notes are on the crystal's structure and ground state.", "The magnetic orders were compared without spin–orbit coupling, which is strong on W, and can change which is lowest.", "r²SCAN+U+rVV10 can choose the wrong magnetic order, or give one to a crystal that really has none.", "A U can give moments to a compound with one d electron that really has none, as it does the metal SrVO₃, and VO₂, whose ions really pair."], "caution": "The crystal's structure or ground state is in some doubt; see the notes after the results.", "values": {"filled_shells": {"N 2p": {"electrons_per_atom": 4.2, "centre_eV": -8.32, "lower_mark_eV": -8.4, "upper_mark_eV": -8.0}, "H 1s": {"electrons_per_atom": 0.4, "centre_eV": -8.32, "lower_mark_eV": -8.4, "upper_mark_eV": -7.7}, "W 5d": {"electrons_per_atom": 3.7, "centre_eV": -3.95, "lower_mark_eV": -4.9, "upper_mark_eV": -1.0}, "Cl 3p": {"electrons_per_atom": 5.4, "centre_eV": -2.48, "lower_mark_eV": -4.6, "upper_mark_eV": -1.1}}, "shares_within_0.3_eV_of_the_valence_band_top_percent": {"Cl 3p": 56, "W 5d": 40, "H 1s": 1, "N 2p": 1, "the rest": 2}, "shares_within_0.3_eV_of_the_conduction_band_bottom_percent": {"W 5d": 66, "Cl 3p": 31, "the rest": 3}, "shares_of_the_highest_filled_state_percent": {"Cl 3p": 58, "W 5d": 39, "N 2p": 1, "the rest": 1}, "shares_of_the_lowest_empty_state_percent": {"W 5d": 69, "Cl 3p": 28, "the rest": 3}}, "structure": {"cell": {"a": 11.638, "b": 6.186, "c": 11.819, "beta": 100.68}, "sites": [["N", "4e", 0, 0.1052, 0.25], ["H", "8f", 0.0309, -0.0101, 0.8199], ["H", "8f", 0.0669, 0.2002, 0.2315], ["W", "4c", 0.25, 0.25, 0], ["Cl", "8f", 0.0795, 0.3985, 0.8963], ["Cl", "8f", 0.147, 0.0618, 0.5336], ["Cl", "8f", 0.2099, 0.4081, 0.17]], "relaxed_in": "r²SCAN+U+rVV10 (U = 3 eV on W)", "starting_structure": "a measured one from the Crystallography Open Database"}, "ground_state": {"method": "r²SCAN+U+rVV10", "program": "our DFT code", "energy_above_hull_meV_per_atom": 0, "magnetic_order": "antiferromagnetic", "kind_of_order_is_decided_in_this_method": false}, "notes_on_the_results": {"notes": ["The remaining notes are on the crystal's structure and ground state.", "The magnetic order is undecided, since the lowest states are too close to rank with confidence.", "The gap depends on the order: in r²SCAN+U+rVV10 and on the same k-points, another state, with a net moment of 1.0 μB per formula unit, has a gap that is 0.14 eV narrower.", "The electrons with a U may settle in several states, and this is the lowest that a search found in this cell.", "The gap in r²SCAN+U+rVV10 may be too narrow, but a U on Mo or W can also open a gap in a crystal that is really a metal."]}, "run_times": {"this_property": ["Our DFT code, r²SCAN+U+rVV10 single point with density of states (24 atoms, 75 k-points, 500-point k-mesh for the density of states, spin-polarised): 3.5 min on 16 vCPUs (AMD EPYC)."]}}